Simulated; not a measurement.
{"step": "BO* → B* + O*", "face": "W(110)", "about": "Part of a network of reactions for the thermal atomic layer deposition of W on itself. The slab was cut from the crystal at rev-vdW-DF2's lattice (a = 3.172 Å), and is 6.7 Å thick, with its lowest 50% of atoms held. In rev-vdW-DF2's tests of this slab with Cl, CO and an adatom, a finer k-mesh than the energies' moved an energy of adsorption by up to 0.04 eV (2.1%), a wider cell (where the site was the same) by 0.010 eV (0.5%), and more held layers by 0.02 eV (0.8%), where the percentages are of those energies' mean size.", "method": "Plane-wave PAW DFT in our DFT code. rev-vdW-DF2 made the structures and vibrations, from starts that learned potentials proposed, and r²SCAN+rVV10, optB88-vdW and RPBE are single points on those structures. optB88-vdW is close kin to rev-vdW-DF2, so their agreement shows little, and RPBE has no dispersion, so it binds large fragments too weakly. A star marks what is adsorbed. Each fragment is alone in its cell on a clean face, where a film that grows is crowded and rough. Energies are electronic, with no zero-point energy unless they say so. The slab is W64, with its lowest 32 atoms held, in a cell of 1.14 nm² by 22.5 Å, with a dipole correction. Its k-mesh is 3×3 for structures and 3×3 for energies, which are extrapolated from a Gaussian smearing of 0.2 eV. Each energy had a search for lower electronic states. rev-vdW-DF2's also tested for a magnet, and the other methods have spin only where it found one. Wavenumbers are with the slab held still, so by the reduced mass the stretch of a bond to one of its atoms is too low, by up to about half where that atom is much the lighter. Reactants and products are each at their lowest found, and apart, from runs that aren't among those timed here. Atoms count as bonded within 1.22 times the sum of their covalent radii plus 0.1 Å, and hollows of different stacking aren't told apart.", "search": "The learned potential PET-MAD began 18 scans and 40 guesses with the bonds half made, and refined the lowest, which it also tried at 24 other places. Another learned potential climbed from 32 copies of the lowest tops. DFT tried 1 of the lowest paths, and a lower one may exist. Moves between sites and conformers are taken to be faster than the step. One calculator jumped between all these structures, which is the likely cause of any warning on its trajectory's energy.", "known_errors": ["Against 15 barriers of small molecules on Ru, Rh, Ir and NiAl, derived from measurements (three are those of functionals that match molecular beams, one of them RPBE), the mean absolute error was 0.41 eV (46% of the mean size) in rev-vdW-DF2, 0.50 (55%) in r²SCAN+rVV10, 0.35 (39%) in optB88-vdW and 0.16 (18%) in RPBE. On average rev-vdW-DF2 put the 7 from the gas 0.56 eV (77%) too low, the 5 splittings on the surface 0.29 eV (31%) too low and the 3 recombinations 0.28 eV (22%) too high. In rev-vdW-DF2, 29 differences between them of over 0.2 eV (0.87 on average) were 58% off, and 86% had the right sign. So rev-vdW-DF2 missed our pass mark (0.2 eV and 25%, with differences under 50% off and 85% right in sign). RPBE met it. Trends between faces are barely tested. No measured case had a halogen, a precursor or a large ligand, or was on Mo or a silicide.", "No measured case had B, Si, P, a bare cluster or a C–C scission, and the error in an energy of formation grows with each atom.", "A random 162 steps were searched again on PET-MAD alone, about three times as hard and from another seed. In rev-vdW-DF2 its top was over 0.1 eV lower (about 14% of a typical barrier) in 24, and that much higher in 11. Only 10 of the lower ones were converged saddles that lead to the products, and those were at most 0.5 eV lower.", "As a test of the program alone, VASP made r²SCAN+rVV10 single points on the same structures for 1099 steps of smaller fragments without spin. Its barriers differed from our DFT code's by a mean 0.004 eV (0.6% of their mean size), and by at most 0.03."], "outcome": "The top is a saddle that was converged on DFT's forces, with a negative curvature along its mode. DFT relaxations from its two sides gave the structures before and after it. Those could stop at 0.05 eV/Å, so either may be a shelf and no true minimum.", "top_above_the_reactants_eV": {"rev-vdW-DF2": 1.03, "r²SCAN+rVV10": 1.02, "optB88-vdW": 1.07, "RPBE": 1.09, "range": "0.07 eV, 7% of their mean size (0.05 eV without RPBE)"}, "reaction_energy_eV": {"rev-vdW-DF2": -0.43, "r²SCAN+rVV10": -0.58, "optB88-vdW": -0.4, "RPBE": -0.37, "range": "0.21 eV, 47% of their mean size (0.18 eV without RPBE)", "signs": "agree"}, "rates": {"about": "By transition-state theory, at kT/h over the highest in free energy of the top and the two sides, with no tunnelling, diffusion or count of equivalent paths. Where two fragments meet, a constant is per site, and is to be multiplied by both coverages. The adsorbate's atoms vibrate harmonically on a rigid slab, with imaginary modes and those under 50 cm⁻¹ raised to that, which understates the entropy of what is loosely bound.", "°C": [200, 300, 400], "forward": {"rev-vdW-DF2_zero_point_change_to_the_top_eV": -0.05, "rev-vdW-DF2_prefactor_over_the_top_at_300_°C_per_s": "5.0e+12", "log10_rate_constant_per_s": {"rev-vdW-DF2": [2.2, 4.1, 5.4], "r²SCAN+rVV10": [2.3, 4.1, 5.4], "optB88-vdW": [1.7, 3.7, 5.1], "RPBE": [1.6, 3.5, 4.9], "range": [0.7, 0.6, 0.5], "range_without_RPBE": [0.6, 0.4, 0.3]}}, "backward": {"rev-vdW-DF2_zero_point_change_to_the_top_eV": -0.03, "rev-vdW-DF2_prefactor_over_the_top_at_300_°C_per_s": "8.9e+12", "log10_rate_constant_per_s": {"rev-vdW-DF2": [-2.3, 0.4, 2.3], "r²SCAN+rVV10": [-3.8, -0.8, 1.3], "optB88-vdW": [-2.4, 0.3, 2.2], "RPBE": [-2.3, 0.4, 2.3], "range": [1.5, 1.2, 1.0], "range_without_RPBE": [1.5, 1.2, 1.0]}}}, "in_rev-vdW-DF2": {"apart": {"BO*": "B to 3 W; O to 2 W", "B*": "B to 4 W", "O*": "O to 3 W"}, "along_the_path": {"before": {"eV_against_the_top_on_the_structures_mesh": -1.04, "parting_B1–O2_Å": 1.34, "bonded": "B to 3 W; O to 2 W"}, "top": {"eV_against_the_top_on_the_structures_mesh": 0.0, "parting_B1–O2_Å": 1.92, "bonded": "B to 4 W; O to 3 W"}, "after": {"eV_against_the_top_on_the_structures_mesh": -0.74, "parting_B1–O2_Å": 2.81, "bonded": "B to 3 W; O to 3 W"}}, "at_the_top": {"bonds_to_the_slab_Å": {"B1–W(s)": [2.12, 2.15, 2.5, 2.55], "O2–W(s)": [2.08, 2.11, 2.33]}, "bader_charge_e": -1.47, "bader_charges_e": {"B1": -0.37, "O2": -1.09}, "work_function_eV": {"clean": 5.02, "with_it": 5.12}, "d_band_centre_of_the_bonded_atoms_when_clean_eV": 0.0, "largest_move_of_a_slab_atom_Å": 0.16, "wavenumbers_cm-1": "437i 220 340 471 511 544", "structure_Å": "B1 0.00 0.00 1.30; O2 0.33 -1.89 1.37; W(s) -1.07 -1.26 -0.07; W(s) -1.82 1.32 0.09; W(s) 1.82 -1.22 0.09; W(s) 0.95 1.39 0.01; W(s) 0.01 -3.79 0.08"}}, "run_times": ["a search for a fragment's poses with the learned potential PET-MAD (66 atoms): 80 s on 16 vCPUs (AMD EPYC).", "a search for a step's saddles with the learned potential PET-MAD (66 atoms): 401 s on 16 vCPUs (AMD EPYC).", "rev-vdW-DF2 search for a saddle and its ends in our DFT code, with the learned potential PET-MAD choosing the steps (66 atoms): 393 s on 16 vCPUs (AMD EPYC).", "rev-vdW-DF2 relaxation of a slab in our DFT code (64 atoms): 78 s on 16 vCPUs (Intel Xeon).", "rev-vdW-DF2 single point on a slab in our DFT code, with a search for lower electronic states, 3 runs (64 to 66 atoms): 35 to 337 s each on 16 vCPUs (AMD EPYC, Intel Xeon).", "r²SCAN+rVV10 single point on a slab in our DFT code, with a search for lower electronic states, 2 runs (64 to 66 atoms): 196 to 459 s each on 16 vCPUs (Intel Xeon).", "optB88-vdW single point on a slab in our DFT code, with a search for lower electronic states, 2 runs (64 to 66 atoms): 75 to 209 s each on 16 vCPUs (AMD EPYC, Intel Xeon).", "RPBE single point on a slab in our DFT code, with a search for lower electronic states, 2 runs (64 to 66 atoms): 36 to 78 s each on 16 vCPUs (AMD EPYC, Intel Xeon).", "searches for saddles and their ends with a learned potential, and not DFT (66 atoms): 11 s on one shared H100.", "rev-vdW-DF2 force constants of an adsorbate by finite differences in our DFT code (66 atoms): 447 s on 16 vCPUs (Intel Xeon)."]}